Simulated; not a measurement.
{"formula": "Sc3Zn2Ga", "space_group": "P4/mmm", "property": "plasma frequency and Fermi velocity", "method": {"name": "r²SCAN", "program": "The DFT code and BoltzTraP2 26.3.1", "known_error": "In our tests on 28 metals, its plasma frequencies missed the measured ones by 13% in the median and were mostly too high, most of all in the magnets Fe and FeSn, at 1.7 and 2.6 times the measured."}, "notes": ["BoltzTraP2 interpolated the bands from 459 irreducible k-points. The sums over the Fermi surface are at 300 K, without spin–orbit coupling. The plasma frequency is Drude's, unscreened. All electrons are taken to have one mean free path λ, which isn't calculated. Correlations that make electrons heavier are left out."], "caution": "The crystal's structure or ground state is in some doubt; see the notes after the results.", "structure": {"cell": {"a": 3.33, "c": 10.011}, "sites": [["Sc", "1a", 0, 0, 0], ["Sc", "2g", 0, 0, 0.3315], ["Zn", "2h", 0.5, 0.5, 0.1631], ["Ga", "1d", 0.5, 0.5, 0.5]], "relaxed_in": "r²SCAN", "starting_structure": "a calculated one from the Alexandria database"}, "values": {"plasma_frequency_eV": 3.65, "rms_fermi_velocity_1e5_m_per_s": 3.53, "resistivity_times_mean_free_path_1e-16_ohm_m2": 15.1, "lowest_plasma_frequency_eV": 3.59, "highest_plasma_frequency_eV": 3.68, "resistivity_times_mean_free_path_along_best_axis_1e-16_ohm_m2": 14.4, "resistivity_times_mean_free_path_along_worst_axis_1e-16_ohm_m2": 16.8}, "ground_state": {"method": "r²SCAN", "program": "dft", "energy_above_hull_meV_per_atom": 13, "magnetic_order": "none"}, "notes_on_the_results": {"notes": ["The plasma frequency is 3.68 eV in the ab plane and 3.59 along c, with a root mean square of 3.65. On their own k-mesh, these sums have 0.76 states per eV and atom at the Fermi level.", "The resistivity times λ is 14.4 × 10⁻¹⁶ Ω m² in the ab plane and 16.8 along c, with a harmonic mean of 15.1.", "The remaining notes are on the crystal's structure and ground state.", "Another structure of this formula, one from Alexandria in space group P-3m1, lies 13 meV per atom below the crystal."]}, "run_times": {"this_property": ["r²SCAN single point with band energies, 4 runs (6 atoms, 392 k-points): from 9 s (bands at 84 k-points) to 21 s (bands at 320 k-points) on 4 vCPUs, summing to 62 s.", "r²SCAN single point with band energies (6 atoms, 392 k-points, bands at 459 k-points): 7 s on 16 vCPUs (AMD EPYC).", "BoltzTraP2, band interpolation and Boltzmann transport, 3 runs (6 atoms): from 6 s (6 bands, 84 irreducible k-points) to 7 s (7 bands, 459 irreducible k-points) on 4 vCPUs (AMD EPYC), summing to 20 s.", "Together these used 7.3 vCPU-minutes."]}}